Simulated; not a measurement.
{"formula": "Rh3PdPt12", "space_group": "P4/mmm", "property": "magnetocrystalline anisotropy and orbital moments", "method": {"name": "r²SCAN with spin–orbit coupling, in the projected form, by second variation, summed by tetrahedra, without the spins' canting", "program": "dft", "known_error": "On 20 ferromagnetic metals in our tests, given their measured structures and orders, it had the measured easy direction for 16 and the anisotropy constant within a factor of two for 10, but another order can reverse its sign. r²SCAN has no unique form for spins that can tilt. On 60 random magnets with small cells, in the DFT code but with smearing, older PAW data and coarser k-meshes, the spin–orbit part in its multicollinear form, which we trust less, differed from the projected form's by a median of 21%, and had the other sign for 6."}, "notes": ["With so heavy an element, second variation can be a third off a self-consistent result.", "The anisotropy is for 0 K, and includes the dipolar energy. We haven't tested the orbital moments against measurements.", "An element's sites are numbered as they come in the structure.", "The remaining notes are on the crystal's structure and ground state.", "r²SCAN can give a metal moments that are too large, or that the real one lacks, and can choose the wrong order."], "caution": "The crystal's structure or ground state is in some doubt; see the notes after the results.", "structure": {"cell": {"a": 3.915, "c": 15.68}, "sites": [["Rh", "1a", 0, 0, 0], ["Rh", "2g", 0, 0, 0.2488], ["Pd", "1b", 0, 0, 0.5], ["Pt", "1c", 0.5, 0.5, 0], ["Pt", "1d", 0.5, 0.5, 0.5], ["Pt", "2h", 0.5, 0.5, 0.249], ["Pt", "4i", 0, 0.5, 0.1245], ["Pt", "4i", 0, 0.5, 0.3729]], "relaxed_in": "r²SCAN", "starting_structure": "a calculated one from the Alexandria database"}, "values": {"anisotropy_constant_MJ_per_m3": -1.59, "anisotropy_energy_meV_per_magnetic_atom": -0.8, "easy_plane_at_right_angles_to": "c", "direction_is_clear_of_the_k_point_error": true, "field_that_turns_it_out_of_the_plane_T": 12, "spin_magnetisation_T": 0.35, "orbital_moments_μB": {"spins along c": {"Rh1": 0.053, "Rh2": 0.029, "Pd": -0.013, "Pt1": 0.054, "Pt2": 0.113, "Pt3": 0.083, "Pt4": 0.077, "Pt5": 0.076}, "spins along [110]": {"Rh1": 0.045, "Rh2": 0.048, "Pd": -0.025, "Pt1": 0.072, "Pt2": 0.096, "Pt3": 0.076, "Pt4": 0.067, "Pt5": 0.085}}}, "ground_state": {"method": "r²SCAN", "program": "dft", "energy_above_hull_meV_per_atom": 6, "magnetic_order": "ferromagnetic"}, "notes_on_the_results": {"notes": ["Spin–orbit coupling is added to the collinear state by second variation. In r²SCAN the spin moments within atomic spheres are Rh1 0.58, Rh2 0.98, Pd 0.31, Pt1 0.39, Pt2 0.38, Pt3 0.39, Pt4 0.39, Pt5 0.37 μB. The magnetic atoms are taken to be those of Rh1 and Rh2.", "The spins lie in the plane at right angles to c. Along c they cost 0.80 meV per magnetic atom more, so K = −1.59 MJ/m³, to within about 0.22 from the k-points and how they are summed. Within the plane, [110] is easier than a by 0.16 meV per magnetic atom.", "In meV per magnetic atom, the energy along [110] less that along c is made of −0.59 from spin–orbit coupling in second variation with smearing, −0.21 from removing the smearing and +0.00 from the dipolar fields between the atoms (without a sample's shape). Half the change in each element's spin–orbit energy is Rh +0.16, Pd +0.21, Pt −0.57. That splits what two elements cause together equally between them, and would add up to the first part if second order were exact. Here the shares add up to −0.20, which is far from it, so they are at best a rough guide to which element causes the anisotropy.", "Orbital moments are means over a site's atoms, projected on orthogonalised (Löwdin) atomic orbitals, in second variation, and positive where parallel to the atom's spin.", "As a magnet it has no easy axis, and so no magnetic hardness.", "The dipolar part is summed over the spin density of the run without spin–orbit coupling. It leaves out each atom's field on itself, taking an atom to be all the points that lie nearest to it.", "In its projected form, r²SCAN sees the spin density only along the direction that is being tested, so a tilt of the spins away from that direction has no exchange field. Symmetry lets the spins cant when they lie along some of these directions. The projected form leaves out the energy of that canting, which can exceed the whole anisotropy, and reverse its sign.", "By the DFT code's own check, second variation's spin–orbit part may be off even in sign, through terms of higher order in the coupling or too coarse a k-mesh.", "The finest k-mesh has 5,400 points. The directions' energies are summed on it by tetrahedra, which have no smearing but converge more slowly with the k-mesh. The density, the spin and orbital moments and the elements' shares have a Gaussian smearing of 0.1 eV. The PAW data and the cutoff, of 627 eV, are the defaults of the DFT code.", "The remaining notes are on the crystal's structure and ground state.", "The ground state leaves out spin–orbit coupling, which is strong on Rh, and can change or remove the moments, and with them the order and any gap."]}, "run_times": {"this_property": ["r²SCAN single point (16 atoms, 200 k-points, spin-polarised): 82 s on 8 vCPUs (Intel Xeon).", "NumPy and SciPy, dipolar sum over the spin density: 13 s on 8 vCPUs (Intel Xeon).", "r²SCAN single point with force-theorem magnetic anisotropy, continued from the converged state, 2 runs (16 atoms, 200 k-points, spin-polarised): 11 min (1,600-point k-mesh for the non-self-consistent bands) and 25 min (5,400-point k-mesh for the non-self-consistent bands) on 8 vCPUs (Intel Xeon).", "Together these used 4.9 vCPU-hours."]}}